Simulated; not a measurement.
{"formula": "SnGeS3", "space_group": "P2_1/c", "property": "the gap and the moments in a hybrid functional", "method": {"name": "a hybrid functional, starting from the crystal as relaxed in r²SCAN+rVV10", "program": "dft", "settings": {"hybrid": "r2SCAN0"}, "run_in": "r²SCAN0", "as_run": ["The DFT code calculated the crystal as relaxed in r²SCAN+rVV10, with no atom moved, in r²SCAN0, which has 25% exact exchange at every range, with the rest of exchange and correlation from r²SCAN."], "in_general": "Bands and any moments are made self-consistent in the hybrid from the ground state's magnetic order, with atoms held and without spin–orbit coupling. The less a crystal screens, the more exact exchange it needs. In our tests against 125 nonmagnetic solids' measured gaps, HSE06 was mostly nearer where PBE0 gave under 5 eV, which averaged 0.5 too wide. PBE0 was nearer above. Beyond 6.5 eV both fell short. The DFT code gives the levels and the moments, and our own scripts find the band edges among them."}, "notes": ["The DFT code calculated the crystal as relaxed in r²SCAN+rVV10, with no atom moved, in r²SCAN0, which has 25% exact exchange at every range, with the rest of exchange and correlation from r²SCAN."], "structure": {"cell": {"a": 7.312, "b": 10.14, "c": 6.849, "beta": 105.2}, "sites": [["Sn", "4e", 0.1234, 0.0802, 0.2743], ["Ge", "4e", 0.3177, 0.7093, 0.4966], ["S", "4e", 0.0529, 0.6769, 0.9196], ["S", "4e", 0.2225, 0.5054, 0.415], ["S", "4e", 0.4907, 0.2159, 0.6873]], "relaxed_in": "r²SCAN+rVV10", "starting_structure": "a measured one from the Crystallography Open Database"}, "values": {"band_gap_by_r²SCAN0_in_eV": 3.01}, "notes_on_the_results": {"notes": ["Band gap (r²SCAN0): 3.01 eV, indirect, from the zone-boundary point k = (0.5, 0, 0) to Γ. The least direct gap is 3.18 eV, at a point near k = (0.28, 0, 0.03). r²SCAN+rVV10's own gap is 1.64 eV, and its least direct gap is 1.85 eV. Here k is in the reciprocal axes of the conventional cell."]}, "run_times": {"this_calculation": ["r²SCAN0 single point with band energies (20 atoms, 24 k-points, bands at 4 k-points): 22 s on 32 vCPUs (AMD EPYC)."]}}